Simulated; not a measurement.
{"formula": "LiH4IO6·H2O", "space_group": "P-1", "property": "effective masses", "method": {"name": "r²SCAN+rVV10 without spin–orbit coupling or phonons, as the bare bands' conductivity masses, averaged over each edge's carriers at 300 K", "program": "The DFT code and BoltzTraP2 26.3.1", "known_error": "We have no test on bands as narrow as its holes', whose masses depend strongly on the functional, and whose real carriers often hop as small polarons, while in our tests the electrons' masses of 12 semiconductors were 8% off HSE06's."}, "notes": ["A carrier's mass is the harmonic mean over directions.", "The distance to the next band is the least at one k-point, among the states within 0.1 eV of the edge.", "The remaining notes are on the crystal's structure and ground state.", "The gap in r²SCAN+rVV10 is typically 20 to 30% too narrow, by our tests."], "structure": {"cell": {"a": 5.538, "b": 5.683, "c": 9.536, "alpha": 101.06, "beta": 95.65, "gamma": 114.56}, "sites": [["Li", "2i", 0.2512, 0.2321, 0.0107], ["H", "2i", 0.139, 0.9168, 0.4171], ["H", "2i", 0.1777, 0.8604, 0.1464], ["H", "2i", 0.2164, 0.7633, -0.0109], ["H", "2i", 0.2014, 0.5445, 0.2832], ["H", "2i", 0.3136, 0.9514, 0.7348], ["H", "2i", 0.4466, 0.704, 0.5609], ["I", "2i", 0.3314, 0.3879, 0.7143], ["O", "2i", 0.0611, 0.7693, 0.3251], ["O", "2i", 0.1484, 0.8754, 0.0473], ["O", "2i", 0.2786, 0.428, 0.2372], ["O", "2i", 0.3229, 0.1099, 0.8043], ["O", "2i", 0.3356, 0.5634, 0.8934], ["O", "2i", 0.335, 0.1959, 0.5393], ["O", "2i", 0.3259, 0.6719, 0.6344]], "relaxed_in": "r²SCAN+rVV10", "starting_structure": "a measured one from the Crystallography Open Database"}, "values": {"electron_mass_mₑ": 0.83, "electron_masses_by_direction_mₑ": {"at 19° from the normal to the ac plane": 0.71, "at 14° from [10−1]": 0.85, "at 26° from [1−10]": 0.99}, "electron_density_of_states_mass_mₑ": 0.8, "effective_density_of_conduction_states_at_300_K_per_cm3": 1.8e+19, "conduction_bottom_at": "Γ", "distance_to_the_next_conduction_band_eV": 0.91, "hole_mass_mₑ": 3.9, "hole_masses_by_direction_mₑ": {"at 9° from [110]": 1.8, "at 11° from [011]": 9.7, "at 7° from [1−11]": 11}, "hole_density_of_states_mass_mₑ": 4.7, "effective_density_of_valence_states_at_300_K_per_cm3": 2.6e+20, "valence_top_at": "Γ", "distance_to_the_next_valence_band_eV": 0.08}, "ground_state": {"method": "r²SCAN+rVV10", "program": "dft", "energy_above_hull_meV_per_atom": 20, "magnetic_order": "none"}, "run_times": {"this_property": ["r²SCAN+rVV10 single point with band energies, 5 runs (30 atoms, 48 k-points): from 14 s (bands at 114 k-points) to 25 s (bands at 320 k-points) on 16 vCPUs (AMD EPYC), summing to 89 s.", "BoltzTraP2, band interpolation and Boltzmann transport (30 atoms, 6 bands, 633 irreducible k-points): 10 s on 4 vCPUs (AMD EPYC).", "Together these used 24 vCPU-minutes."]}}